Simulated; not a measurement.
{"formula": "PtAu2", "space_group": "R-3m", "property": "band gap", "method": {"name": "HSE06, without phonons or spin–orbit coupling", "program": "dft", "known_error": "In our tests HSE06 closed several narrow gaps, of up to 0.3 eV, and an optical one of 0.75 eV. A zero can also be false where the real crystal has a lower symmetry."}, "caution": "The crystal's structure or ground state is in some doubt; see the notes after the results.", "values": {"band_gap_eV": 0.0, "band_gap_with_spin_orbit_eV": null}, "structure": {"cell": {"a": 2.845, "c": 42.852}, "sites": [["Pt", "3a", 0, 0, 0], ["Pt", "3b", 0, 0, 0.5], ["Au", "6c", 0, 0, 0.1119], ["Au", "6c", 0, 0, 0.2782]], "relaxed_in": "r²SCAN", "starting_structure": "a calculated one from the Alexandria database"}, "ground_state": {"method": "r²SCAN", "program": "dft", "energy_above_hull_meV_per_atom": 19, "band_gap_eV": 0.0, "band_gap_with_spin_orbit_eV": 0.0, "magnetic_order": "none"}, "notes_on_the_results": {"notes": ["HSE06 with spin–orbit coupling wasn't run, since so plain a metal would have no gap with it either.", "The remaining notes are on the crystal's structure and ground state.", "Another structure of this formula, one from Alexandria in space group P-3m1, lies 6 meV per atom below the crystal."]}, "run_times": {"this_property": ["HSE06 single point with band energies (6 atoms, 196 k-points, bands at 6 k-points): 24 s on 16 vCPUs (AMD EPYC)."]}}